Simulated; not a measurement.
{"material": "Hf0.5Zr0.5O2 with Al on 12.5% of the cation sites, Ce on 6.25% of the cation sites and compensating vacancies on 3.12% of the O sites, stress-free", "series": ["Hf0.5Zr0.5O2 with 4 Al on cation sites, 2 X on cation sites and 2 anion vacancies, in a cell of 32 formula units, stress-free: the element X changes", "Hf0.5Zr0.5O2 with 2n Al on cation sites, n Ce on cation sites and n anion vacancies, in a cell of 32 formula units, stress-free: the number n changes", "Fluorite oxides with 4 Al on cation sites, 2 Ce on cation sites and 2 anion vacancies, in a cell of 32 formula units, stress-free: the host changes", "Hf0.5Zr0.5O2 with 4 X on cation sites, 2 Ce on cation sites and 2 anion vacancies, in a cell of 32 formula units, stress-free: the element X changes"], "method": "Plane-wave PAW DFT in our DFT code, with static nuclei, in a neutral periodic cell of 32 formula units, Hf13Zr13Al4Ce2O62. Structures were searched with the learned potential PET-MAD, which also proposed the steps, and relaxed on r²SCAN+rVV10's forces at the k-point (¼, ¼, ¼). Values in r²SCAN, PBEsol and LDA are each relaxed again in that functional, on its own lattice, and HSE06's are single points on the r²SCAN+rVV10 structures. Energies, gaps and charges are taken on four k-points that include Γ, after a search for lower electronic states, which also tries spin in the main method, and in the others if the gap is narrow. A gap is between the last filled and the first empty level there, a defect's included. The smooth cutoff is centred at 570 eV, or 510 eV in HSE06. The cell's edges are free and its angles held. The polar phase's long axis is a, its polar and spacer layers alternate along b, and its polar axis is c. Space groups are those of the pure oxides. The starting state was tested for a plateau by relaxing its atoms further, towards 0.001 eV/Å, and then its cell if they moved, and any fall of over 0.5 meV per formula unit was kept. The reversed states and any minimum on a route weren't tested so. The cations are in one fixed quasi-random arrangement. Coordinations are Hoppe's effective ones, with their weighted bond lengths. The dopants' and vacancies' sites aren't searched again in the reversed state, so it can differ in energy. Uniform reversal is a climbing elastic band on which the rows of anions along c are held in step, as is the ions' net shift along a and b. The atoms are otherwise free. A barrier is its top over the starting state. That top wasn't tested for a second unstable direction, so a lower way may lie beside it. The polarisation is half the charge that a reversal moves along c, by Berry phases. Those phases, and the images' and the reversed state's energies, are at (¼, ¼, ¼). The steepest slope is the field along c at which the band's own path would run downhill throughout. Nothing is relaxed in a field, so it only estimates the intrinsic coercive field. Real films switch by nuclei and moving walls, at lower fields. The free path holds no atoms, and its barrier depends on the cell's size. It was searched with PET-MAD, on which its way between the saddles rests. The other methods have only the saddle that is highest in the main one.", "known_errors": ["The checks against measurements give mean differences, for r²SCAN+rVV10 unless another method is named. Our marks were set beforehand. A value's is in brackets, and changes between compositions or stresses have to be within 50% of their size, with 80% going the right way.", "The polarisation by the tetragonal route, against spontaneous ones inferred from Y-doped HfO2 films: 12% off on 3 values (mark 20%). This met our marks.", "That polarisation, against √3 times the remanent one of (111) HfO2 films with Ce, Y or Zr: 2.1 times as large on 5 values (mark 20%); the changes are 46% off; 2 of 2 go the right way. This missed our marks. A remanent value counts only the part of a film that is polar and switches.", "The steepest slope of a uniform reversal's energy against its polarisation, on the route where it's least, against the coercive fields along c of (111) HfO2 films with Ce, Y or Zr: 7.7 times as large on 5 values (mark 50%). This missed our marks. Films switch by nuclei and moving walls.", "Barriers have no measured values. Other dopants weren't checked, nor the effects of vacancies or strain.", "VASP's r²SCAN+rVV10 differs by 4% on 22 barriers (of 74 meV per formula unit on average).", "In undoped crystals, on 24 barriers (of 106 meV per formula unit on average), the differences from the RPA are 5% for r²SCAN+rVV10, 7% for r²SCAN, 5% for PBEsol, 9% for LDA and 12% for HSE06.", "The free path is searched twice, the second time harder, and the lower sound one is kept. ", "Our DFT code warns that the Berry phases' mesh is coarse, but 2×2×4 k-points changed 15 polarisations by 0.3% at most.", "Another quasi-random arrangement of the dopants changed 48 uniform barriers by 11% on average, and 37 meV per formula unit at most."], "doubts": ["Some of these results are doubtful; see the notes after them."], "starting_state": {"r²SCAN+rVV10": {"a_b_c_A": [5.249, 4.996, 5.073], "volume_per_cation_site_A3": 33.26, "by_element": {"Al": {"coordination": 5.2, "bond_A": 1.914, "bader_charge_e": 2.59}, "Hf": {"coordination": 6.4, "bond_A": 2.117, "bader_charge_e": 2.72}, "Zr": {"coordination": 6.4, "bond_A": 2.131, "bader_charge_e": 2.69}, "Ce": {"bond_A": 2.275, "bader_charge_e": 2.39}, "O": {"coordination": 3.2, "bond_A": 2.096, "bader_charge_e": -1.38}}, "mean_anion_shifts_from_fluorite_A": {"tetragonal_along_a": 0.352, "polar_along_c": 0.205, "antipolar_along_c": 0.249}}, "gap_eV": {"r²SCAN+rVV10": 1.88, "HSE06": 3.4}}, "uniform_reversal": {"by the tetragonal structure": {"motion": "The threefold oxygens go back through their fluorite sites, and the same layers end polar.", "no_band_to_a_reversed_state": "In r²SCAN+rVV10 the reversed state relaxed to a structure nearer to the tetragonal phase. It ended 0.32 Å rms from the pure tetragonal phase, with 2 atoms over 0.7 Å from its sites, and 18% of the way to the antipolar phase.", "HSE06_along_the_band": {"about": "The r²SCAN+rVV10 top is image 2, where the start is 0. HSE06 was run on each inner image whose r²SCAN+rVV10 energy over the start is positive and exceeds 80% of HSE06's at that top, and its highest counts as its top. Its own path wasn't relaxed.", "energy_by_image_meV_per_formula_unit": {"1": 1.2, "2": 5.9, "3": 3.4}}, "r²SCAN+rVV10": {"tetragonal_minimum": "a distorted one, in which only 41% of the Hf and Zr that could have eight bonds keep them", "anions'_mean_travel_against_the_cations_A": 0.216, "effective_charge_of_an_anion_over_that_travel_e": -1.95, "images": {"charge_switched_uC_per_cm2": [0.0, 6.2, 15.3, 20.9, 28.1, 34.4, 39.2], "energy_meV_per_formula_unit": [0.0, 5.1, 11.6, -0.7, -15.8, -23.8], "largest_force_left_eV_per_A": 0.05}}, "top": {"r²SCAN+rVV10": {"a_b_c_A": [5.249, 5.029, 5.075], "volume_per_cation_site_A3": 33.5, "by_element": {"Al": {"coordination": 4.6, "bond_A": 1.877, "bader_charge_e": 2.59}, "Hf": {"coordination": 6.1, "bond_A": 2.11, "bader_charge_e": 2.72}, "Zr": {"coordination": 6.1, "bond_A": 2.122, "bader_charge_e": 2.69}, "Ce": {"coordination": 6.9, "bond_A": 2.284, "bader_charge_e": 2.4}, "O": {"coordination": 3.0, "bond_A": 2.084, "bader_charge_e": -1.38}}, "mean_anion_shifts_from_fluorite_A": {"tetragonal_along_a": 0.337, "polar_along_c": 0.119, "antipolar_along_c": 0.161}}, "gap_eV": {"r²SCAN+rVV10": 2.05, "HSE06": 3.58}}}, "with the layers changing roles": {"motion": "The spacer layers turn polar as the polar ones turn into spacers. Halfway is the Pbcn structure, or the tetragonal one where the antipolar shift vanishes.", "no_band_to_a_reversed_state": "In r²SCAN+rVV10 the reversed state relaxed to a structure nearer to the tetragonal phase. It ended 0.38 Å rms from the pure tetragonal phase, with 4 atoms over 0.7 Å from its sites, and 15% of the way to the polar phase."}, "across the cation planes": {"motion": "The threefold oxygens go on through a plane of cations, by the Pbcm structure. That moves charge the opposite way to the other two routes.", "barrier_meV_per_formula_unit": {"r²SCAN+rVV10": 159.2, "PBEsol": 160.4, "LDA": 153.0, "HSE06": 195.4}, "polarisation_uC_per_cm2": {"r²SCAN+rVV10": 83.9, "PBEsol": 83.9, "LDA": 84.9}, "steepest_slope_as_a_field_there_and_back_MV_per_cm": {"r²SCAN+rVV10": [17.2, 18.1], "PBEsol": [17.2, 17.2], "LDA": [17.2, 16.9]}, "reversed_state's_energy_meV_per_formula_unit": {"r²SCAN+rVV10": -0.6, "PBEsol": -0.2, "LDA": 1.6}, "r²SCAN+rVV10": {"anions'_mean_travel_against_the_cations_A": 0.883, "effective_charge_of_an_anion_over_that_travel_e": -2.04, "images": {"charge_switched_uC_per_cm2": [0.0, 7.0, 16.8, 29.6, 45.3, 63.2, 81.6, 104.9, 124.9, 139.7, 152.1, 159.4, 167.9], "energy_meV_per_formula_unit": [0.0, 5.6, 34.0, 75.7, 110.9, 145.4, 159.2, 139.2, 104.7, 59.9, 22.7, 7.7, -0.6], "largest_force_left_eV_per_A": 0.07}}, "top": {"r²SCAN+rVV10": {"a_b_c_A": [5.248, 4.959, 4.949], "volume_per_cation_site_A3": 32.2, "by_element": {"Al": {"coordination": 5.1, "bond_A": 1.916, "bader_charge_e": 2.59}, "Hf": {"coordination": 6.1, "bond_A": 2.114, "bader_charge_e": 2.71}, "Zr": {"coordination": 6.2, "bond_A": 2.128, "bader_charge_e": 2.67}, "Ce": {"coordination": 6.0, "bond_A": 2.254, "bader_charge_e": 2.37}, "O": {"coordination": 3.0, "bond_A": 2.081, "bader_charge_e": -1.37}}, "mean_anion_shifts_from_fluorite_A": {"tetragonal_along_a": 0.369, "polar_along_c": 0.623, "antipolar_along_c": 0.613}}, "gap_eV": {"r²SCAN+rVV10": 1.59, "HSE06": 3.03}}}}, "lowest_free_path_found": {"search": "PET-MAD relaxed 2 paths, towards 1 reversed state. The one that was kept, by its r²SCAN+rVV10 top, began as the route across the cation planes, taken by single rows of oxygen. It has 10 high summits in PET-MAD, of which r²SCAN+rVV10 refined 2.", "barrier_meV_per_formula_unit": {"r²SCAN+rVV10": 55.4, "r²SCAN": 54.7, "PBEsol": 54.9, "LDA": 56.8, "HSE06": 58.1}, "r²SCAN+rVV10": {"barrier_eV_per_cell": 1.77, "barrier_over_the_lowest_uniform_one": 0.35, "rows_of_oxygen_at_the_top": {"under a fifth of the way": 1, "on their way": 3, "over four fifths of the way": 4}}, "top": {"r²SCAN+rVV10": {"a_b_c_A": [5.216, 4.986, 5.129], "volume_per_cation_site_A3": 33.35, "by_element": {"Al": {"coordination": 4.7, "bond_A": 1.861, "bader_charge_e": 2.58}, "Hf": {"coordination": 6.5, "bond_A": 2.125, "bader_charge_e": 2.72}, "Zr": {"coordination": 6.4, "bond_A": 2.129, "bader_charge_e": 2.68}, "Ce": {"coordination": 6.0, "bond_A": 2.272, "bader_charge_e": 2.39}, "O": {"coordination": 3.1, "bond_A": 2.088, "bader_charge_e": -1.38}}, "mean_anion_shifts_from_fluorite_A": {"tetragonal_along_a": 0.266, "polar_along_c": 0.833, "antipolar_along_c": 0.754}}, "gap_eV": {"r²SCAN+rVV10": 1.73, "HSE06": 3.25}}}, "changes": {"from": "Hf0.5Zr0.5O2, stress-free", "the barrier to uniform reversal across the cation planes, in meV per formula unit": {"r²SCAN+rVV10": 11.0, "PBEsol": 8.0, "LDA": 4.7, "HSE06": 13.9, "methods_agree_on_the_sign": "yes among these, but there is no value in r²SCAN"}, "the barrier on the lowest free path found, in meV per formula unit": {"LDA": 0.9, "methods_agree_on_the_sign": "too close to tell"}, "the polarisation that reverses across the cation planes, in μC/cm²": {"r²SCAN+rVV10": 16.6, "PBEsol": 16.9, "LDA": 18.2, "methods_agree_on_the_sign": "yes among these, but there is no value in r²SCAN"}}, "r²SCAN+rVV10_structure_at_the_top_across_the_cation_planes": {"cell_A": [[10.496, 0.0, 0.0], [0.0, 9.919, 0.0], [0.0, 0.0, 9.897]], "fractional_positions": {"Al": "0.0123 0.0226 0.9624; 0.5031 0.5007 0.5182; 0.4888 0.7345 0.7195; 0.7728 0.5168 0.1982", "Hf": "0.0177 0.0039 0.4720; 0.9833 0.2323 0.7171; 0.0116 0.5105 0.4672; 0.9837 0.7406 0.2188; 0.2637 0.2350 0.4755; 0.2706 0.7311 0.4735; 0.4806 0.2358 0.7142; 0.5193 0.5198 0.9658; 0.4755 0.7429 0.2286; 0.7290 0.0052 0.7210; 0.7646 0.2365 0.9648; 0.7601 0.2494 0.4813; 0.7786 0.7504 0.9643", "Zr": "0.9756 0.2368 0.2143; 0.0149 0.5089 0.9612; 0.9865 0.7388 0.7135; 0.2288 0.0122 0.2237; 0.2332 0.9991 0.7254; 0.2624 0.2337 0.9704; 0.2369 0.5106 0.7315; 0.2664 0.7481 0.9720; 0.5133 0.0080 0.9728; 0.5170 0.0003 0.4719; 0.7402 0.0098 0.2210; 0.7250 0.5064 0.7227; 0.7659 0.7344 0.4837", "Ce": "0.2344 0.5058 0.2249; 0.4928 0.2531 0.2272", "O": "0.1172 0.1404 0.0924; 0.1231 0.1509 0.3455; 0.1230 0.1509 0.5936; 0.1166 0.1436 0.8469; 0.0378 0.4302 0.2221; 0.1908 0.4234 0.4633; 0.0527 0.4230 0.7297; 0.1963 0.4248 0.9682; 0.1187 0.6584 0.0917; 0.1186 0.6573 0.3515; 0.1292 0.6428 0.5962; 0.1254 0.6552 0.8447; 0.0513 0.9229 0.2571; 0.2029 0.9175 0.4854; 0.0546 0.9245 0.6968; 0.1830 0.9289 0.9619; 0.3740 0.0940 0.0997; 0.3733 0.0973 0.3524; 0.3734 0.0946 0.6000; 0.3776 0.1036 0.8498; 0.2950 0.3043 0.2202; 0.4369 0.3312 0.4911; 0.2999 0.3195 0.7306; 0.4472 0.3341 0.9956; 0.3845 0.5972 0.1062; 0.4196 0.5795 0.3631; 0.3795 0.6085 0.6114; 0.3745 0.6024 0.8585; 0.2947 0.8144 0.2230; 0.4464 0.8170 0.4372; 0.3264 0.8247 0.7433; 0.4506 0.8221 0.0105; 0.6297 0.1435 0.0928; 0.6296 0.1489 0.3520; 0.6233 0.1448 0.5966; 0.6214 0.1518 0.8415; 0.6665 0.4267 0.4819; 0.5415 0.4295 0.7247; 0.6955 0.4257 0.9371; 0.6276 0.6028 0.1421; 0.6119 0.6504 0.5859; 0.6181 0.6645 0.8451; 0.5616 0.9248 0.2346; 0.7010 0.9208 0.4706; 0.5552 0.9070 0.7051; 0.6926 0.9280 0.9557; 0.8776 0.0969 0.0872; 0.8729 0.1082 0.3426; 0.8727 0.0947 0.5901; 0.8763 0.0996 0.8421; 0.7825 0.3400 0.2049; 0.9390 0.3284 0.4689; 0.8020 0.3210 0.7049; 0.9420 0.3247 0.9768; 0.8775 0.6030 0.0863; 0.8574 0.5999 0.3378; 0.8738 0.5904 0.5944; 0.8744 0.6056 0.8413; 0.8015 0.8204 0.2031; 0.9431 0.8150 0.4832; 0.8040 0.8191 0.7184; 0.9447 0.8496 0.9679"}}, "notes_on_the_results": {"doubts": ["In r²SCAN, the reversed state of the route across the cation planes distorted past our own limits for counting it as that phase, or changed its variant. It ended 0.38 Å rms from the pure polar phase, with 6 atoms over 0.7 Å from its sites, and 48% of the way to the Pbcn phase."]}, "run_times": ["tighter r²SCAN+rVV10 relaxations of the phases in our DFT code, 12 runs (94 atoms): 56 to 230 s each on 8 vCPUs (AMD EPYC, Intel Xeon).", "one route's r²SCAN+rVV10 relaxations and elastic bands in our DFT code, with starts and steps from PET-MAD, 3 runs (94 atoms): 547 to 1,102 s each on 8 vCPUs (AMD EPYC, Intel Xeon).", "a search for paths with PET-MAD, and its r²SCAN+rVV10 saddles in our DFT code, 2 runs (94 atoms): 1,072 to 1,501 s each on 16 vCPUs (AMD EPYC, Intel Xeon).", "r²SCAN+rVV10 single points in our DFT code, with a search for lower electronic states and Bader charges (94 atoms): 1,819 s on 8 vCPUs (Intel Xeon).", "the phases, bands and saddle relaxed again in r²SCAN, in our DFT code, with steps from PET-MAD (94 atoms): 456 s on 8 vCPUs (AMD EPYC).", "tighter r²SCAN relaxations of the phases in our DFT code (94 atoms): 254 s on 8 vCPUs (AMD EPYC).", "r²SCAN single points in our DFT code, with a search for lower electronic states (94 atoms): 406 s on 8 vCPUs (AMD EPYC).", "the phases, bands and saddle relaxed again in PBEsol, in our DFT code, with steps from PET-MAD (94 atoms): 1,306 s on 8 vCPUs (Intel Xeon).", "tighter PBEsol relaxations of the phases in our DFT code (94 atoms): 294 s on 8 vCPUs (Intel Xeon).", "PBEsol single points in our DFT code, with a search for lower electronic states (94 atoms): 492 s on 8 vCPUs (Intel Xeon).", "the phases, bands and saddle relaxed again in LDA, in our DFT code, with steps from PET-MAD (94 atoms): 1,058 s on 8 vCPUs (Intel Xeon).", "tighter LDA relaxations of the phases in our DFT code (94 atoms): 498 s on 8 vCPUs (Intel Xeon).", "LDA single points in our DFT code, with a search for lower electronic states (94 atoms): 474 s on 8 vCPUs (Intel Xeon).", "HSE06 single points in our DFT code, with a search for lower electronic states (94 atoms): 2,579 s on 16 vCPUs (AMD EPYC).", "r²SCAN+rVV10 single points in our DFT code, with a search for lower electronic states and Berry phases (94 atoms): 1,125 s on 8 vCPUs (AMD EPYC).", "PBEsol single points in our DFT code, with a search for lower electronic states and Berry phases (94 atoms): 733 s on 8 vCPUs (Intel Xeon).", "LDA single points in our DFT code, with a search for lower electronic states and Berry phases (94 atoms): 424 s on 8 vCPUs (AMD EPYC).", "r²SCAN+rVV10 single points in our DFT code, with a search for lower electronic states, 2 runs (94 atoms): 327 to 442 s each on 8 vCPUs (Intel Xeon).", "HSE06 single points in our DFT code, with a search for lower electronic states (94 atoms): 53 s on one H100."]}